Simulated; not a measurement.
{"formula": "CsCu2Cl3", "space_group": "Cmcm", "property": "lattice thermal conductivity", "of": {"temperature_K": 300}, "method": {"name": "harmonic phonons by finite displacements in r²SCAN+rVV10", "program": "Our DFT code for the forces and phonopy 4.13 for the interpolation, with our own scripts for the force constants and sums", "known_error": "In our tests of r²SCAN, 11 of 136 crystals with a measured structure had an imaginary mode, and in 7 crystals whose lowest mode was at 20i to 73i cm⁻¹, VASP's lay within 9 cm⁻¹ of it."}, "notes": ["The remaining notes are on the crystal's structure and ground state.", "A real form can lie above another if it is made at high pressure or temperature. DFT can also misrank two forms, as r²SCAN puts rutile above anatase, and hcp Co above bcc.", "r²SCAN binds monovalent Cu in halides too weakly against divalent Cu and the metal, by 0.3 to 0.5 eV for each Cu atom in our tests against measurement. So it makes the real CuCl, CuBr and CuI unstable, and halides with less Cu too stable.", "r²SCAN+rVV10 puts Cu's and Ag's filled d levels too high, so such a compound's gap is typically 1 to 2 eV too narrow, and can close."], "caution": "Some of these results are doubtful; see the notes after them.", "structure": {"cell": {"a": 9.677, "b": 11.539, "c": 5.308}, "sites": [["Cs", "4c", 0, 0.1798, 0.25], ["Cu", "8e", 0.3352, 0, 0], ["Cl", "4c", 0, 0.6112, 0.25], ["Cl", "8g", 0.2177, 0.8745, 0.25]], "relaxed_in": "r²SCAN+rVV10", "starting_structure": "a measured one from the Crystallography Open Database"}, "values": {"conductivity_W_per_m_K": null}, "ground_state": {"method": "r²SCAN+rVV10", "program": "our DFT code", "energy_above_hull_meV_per_atom": 32, "magnetic_order": "none"}, "notes_on_the_results": {"notes": ["No conductivity was calculated, since the Boltzmann equation needs every phonon to be real.", "There are imaginary modes at 3 of the 6 wavevectors that were calculated. The lowest calculated mode is 32i cm⁻¹ at Γ. It has 83% of its kinetic energy on Cu and 11% on Cl. Cu moves furthest. So the crystal would distort at 0 K, unless zero-point motion prevents it. Heat can make such a structure stable, which harmonic phonons can't show.", "The remaining notes are on the crystal's structure and ground state.", "Its volume ends 6% smaller than in the measured structure from which it began, which is beyond the usual error.", "The crystal lies 32 meV per atom above another structure of this formula, one built by analogy with a form of CsCu₂BrCl₂, in space group P-1."]}, "run_times": {"this_property": ["Our DFT code, r²SCAN+rVV10 single point (12 atoms, 96 k-points): 19 s on 4 vCPUs (AMD EPYC).", "Our DFT code, r²SCAN+rVV10 single point, 48 runs: from 11 s (12 atoms, 96 k-points) to 35 s (24 atoms, 48 k-points) on 16 vCPUs (AMD EPYC), summing to 16 min.", "Our DFT code, r²SCAN DFPT permittivity and Born charges with their ground state (12 atoms, 54 k-points, further k-points of its own for the field's response): 14 s on 16 vCPUs (AMD EPYC).", "phonopy, phonon spectrum and thermal properties from given force constants (12 atoms): 3 s on 4 vCPUs (AMD EPYC).", "phonopy, phonon density of states from given force constants (12 atoms): 2 s on 4 vCPUs (AMD EPYC).", "Together these used 4.4 vCPU-hours."]}}